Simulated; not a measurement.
{"formula": "NaFeF6", "space_group": "P4_2nm", "property": "relaxed structure and formation energy", "method": {"name": "r²SCAN+U (U = 2.5 eV on Fe)", "program": "dft", "known_error": "On oxides and halides with a U in our tests, it missed measured formation enthalpies by 0.03 eV per atom and volumes by 1% on average. Its competing phases and elements may have used any of our builds. Put on one zero, their energies agreed within 0.13 meV per atom in nine of ten, but about one magnetic run in fifty ended in another state."}, "notes": ["A learned potential took the relaxation's first steps, and DFT finished it. No distortion of lower symmetry was looked for, except any that an order of spins or orbitals brings, so the crystal may be unstable against one.", "The hull is built from a list of measured and predicted phases of these elements, in the same method. Most of those were relaxed by a learned potential and then loosely by DFT, which in a few left the potential's cell as it was.", "The energies of the metals with a U, and of O₂, F₂ and Cl₂, each have a shift that is fitted to measured formation enthalpies.", "In our tests on fluorides of Cr and Co, the method favoured the metal's higher valence by about 0.2 eV per metal atom, which bears on the energy above the hull.", "A label such as F1 counts that element's sites, in the structure's order.", "The formation energy is relative to bcc Na, Fe's fitted energy and F₂'s fitted energy.", "In our tests on five chlorides and bromides, the gap in r²SCAN with a U was up to 1.5 eV too narrow. We have tested no fluoride, whose gap may be several eV too narrow.", "r²SCAN+U can choose the wrong magnetic order, or give one to a crystal that really has none."], "caution": "Some of these results are doubtful; see the notes after them.", "structure": {"cell": {"a": 5.028, "c": 9.12}, "sites": [["Na", "2a", 0, 0, 0], ["Fe", "2a", 0, 0, 0.3563], ["F", "4c", 0.1725, 0.1725, 0.2185], ["F", "4c", 0.1751, 0.1751, 0.492], ["F", "4c", 0.2536, 0.2536, 0.8548]], "relaxed_in": "r²SCAN+U (U = 2.5 eV on Fe)", "before_relaxation": {"source": "a calculated one, made by putting other elements into a structure from the Materials Project or the Crystallography Open Database and relaxing it with the learned potential PET-OMat", "space_group": "P4_2nm", "cell": {"a": 5.155, "c": 9.353}, "sites": [["Na", "2a", 0, 0, 0], ["Fe", "2a", 0, 0, 0.3568], ["F", "4c", 0.171, 0.171, 0.2194], ["F", "4c", 0.1748, 0.1748, 0.4912], ["F", "4c", 0.2552, 0.2552, 0.8559]]}}, "values": {"formation_energy_eV_per_atom": -2.17, "energy_above_hull_meV_per_atom": 13, "band_gap_eV": 2.48, "gap_is_direct": false, "least_direct_gap_eV": 2.75, "density_g_per_cm3": 2.78, "volume_Å3_per_atom": 14.41, "magnetic_order": "ferromagnetic", "kind_of_order_is_decided_in_this_method": false, "net_moment_μB_per_formula_unit": 3.0, "dimensions_of_bonding": 3, "is_polar": true, "nearest_neighbours_Å": {"Fe–F": 1.75, "Na–F": 2.24}, "neighbours": {"Na": "6 F (2 at 2.24, 2 at 2.31 and 2 at 2.34 Å) [NaF₆ octahedron, angles 63 to 107°]", "Fe": "6 F (2 at 1.75 and 4 at 1.76 Å) [FeF₆ octahedron]", "F1": "1 Fe at 1.76 Å and 1 Na at 2.34 Å", "F2": "1 Fe at 1.76 Å and 1 Na at 2.31 Å", "F3": "1 Fe at 1.75 Å and 1 Na at 2.24 Å"}, "shortest_distances_of_other_pairs_Å": {"Na–Fe": 3.25}, "lowest_mixture_of_other_formulas": [{"formula": "NaFeF5", "space_group": "C2/c", "share_of_atoms": 0.875, "formation_energy_eV_per_atom": -2.45, "structure_is_by_analogy": true}, {"formula": "F2", "share_of_atoms": 0.125}], "energy_above_that_mixture_meV_per_atom": -26}, "notes_on_the_results": {"notes": ["Another state ties with parallel spins, which are shown by convention.", "The lowest orders that were compared lie within 1 meV per magnetic atom of each other, so in this method the crystal would order only below about 10 K, if at all, unless other pairs of spins couple more strongly.", "Through its 6 F, Na shares an edge with 1 Fe, and corners with 4 Fe. Through its 6 F, Fe shares an edge with 1 Na, and corners with 4 Na.", "The crystal lies 13 meV per atom above another structure of this formula, one from OQMD in space group R-3. That structure has a formation energy of −2.183 eV per atom and 13.1 Å³ per atom, and is listed with 8 atoms in its primitive cell. On its own mesh of k-points, that structure's gap is 2.6 eV in r²SCAN+U (a full calculation may find another magnetic order, and a gap that differs by about 1 eV).", "The magnetic order is undecided, since the lowest states are too close to rank with confidence.", "The gap depends on the order: in r²SCAN+U and on the same k-points, another state, with opposed spins and no net moment, has a gap that is 0.10 eV wider.", "Occupations of the d shells' natural orbitals, out of 1 for each spin, with U = 2.5 eV on Fe: Fe, majority 0.99 × 3, 0.59, 0.58 and minority 0.40 × 2, 0.23 × 2, 0.22.", "The band gap runs from the top of the valence bands at Γ in the minority spin to the bottom of the conduction bands at A in the other. The least direct gap within one spin lies at Γ."]}, "run_times": {"relaxation_and_ground_state": ["r²SCAN+U single point, 12 runs (spin-polarised): from 13 s (16 atoms, 75 k-points, light settings) to 71 s (16 atoms, 200 k-points) on 4 vCPUs (Intel Xeon), summing to 5.8 min.", "r²SCAN+U single point, 7 runs (32 atoms, spin-polarised): from 8 s (32 k-points, light settings) to 26 s (100 k-points) on 16 vCPUs, summing to 97 s.", "r²SCAN+U relaxation (16 atoms, 75 k-points, spin-polarised, 7 steps): 19 s on 16 vCPUs (Intel Xeon).", "r²SCAN+U single point (16 atoms, 75 k-points, light settings): 26 s on 4 vCPUs (Intel Xeon).", "r²SCAN+U single point with band energies, 2 runs (16 atoms, 200 k-points, spin-polarised): 11 s (bands at 45 k-points) and 22 s (bands at 9 k-points) on 16 vCPUs.", "Together these used 65 vCPU-minutes."]}}